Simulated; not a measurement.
{"formula": "Pu5S6", "space_group": "C2/m", "property": "band gap", "method": {"name": "HSE06, without phonons or spin–orbit coupling", "program": "dft", "known_error": "In our tests HSE06 left no gap in two magnets that are measured to have one of about 1 eV or more."}, "notes": ["The calculation keeps the crystal's symmetry, so it could miss a gap that needs orbitals or charges to order, or atoms to pair.", "The remaining notes are on the crystal's structure and ground state.", "A partly filled 5f shell has several states in r²SCAN, and a calculation can end in one that is up to 0.1 eV per atom above the lowest, with another gap and another ranking of the magnetic orders. In our tests, r²SCAN's volumes for metals with moments on plutonium ran from 6% too small to 10% too large.", "The ground state's moments on plutonium are the spins alone, without the orbital moments that spin–orbit coupling brings. The real moments on plutonium, and their order, may be quite different, and in many such metals they vanish.", "DFT can miss strong correlation in the 5f bands of plutonium, so the real states at the Fermi level may be quite different.", "r²SCAN can give a metal moments that are too large, or that the real one lacks, and can choose the wrong order."], "caution": "Some of these results are doubtful; see the notes after them.", "values": {"band_gap_eV": 0.0}, "structure": {"cell": {"a": 6.959, "b": 12.006, "c": 6.95, "beta": 109.24}, "sites": [["Pu", "2a", 0, 0, 0], ["Pu", "4g", 0, 0.337, 0], ["Pu", "4h", 0, 0.1676, 0.5], ["S", "4i", 0.2417, 0, 0.7527], ["S", "8j", 0.2429, 0.1716, 0.2451]], "relaxed_in": "r²SCAN", "starting_structure": "a calculated one from the Alexandria database"}, "ground_state": {"method": "r²SCAN", "program": "dft", "energy_above_hull_meV_per_atom": 39, "band_gap_eV": 0.0, "band_gap_with_spin_orbit_eV": 0.0, "magnetic_order": "ferromagnetic"}, "notes_on_the_results": {"notes": ["Neither spin has a gap at the Fermi level in HSE06.", "HSE06's state is the lower of two that were found with the d or f orbitals filled differently, by 16 meV per atom.", "The remaining notes are on the crystal's structure and ground state.", "Spin–orbit coupling takes the ground state's density of states at the Fermi level from 0.44 to 0.76 per eV per atom. So large a change may come from a sharp peak, and is then unreliable."]}, "run_times": {"this_property": ["HSE06 single point with band energies, 2 runs (11 atoms, 63 k-points, bands at 10 k-points, spin-polarised): 62 min to 1.9 h each on 16 vCPUs (Intel Xeon).", "PBEsol+U single point, 3 runs (11 atoms, 12 k-points, spin-polarised): 46 s to 4.5 min each on 4 vCPUs (Intel Xeon), summing to 8.0 min.", "PBEsol+U search for the lowest filling of the orbitals (11 atoms, 12 k-points, spin-polarised, light settings): 17 min on 4 vCPUs (Intel Xeon).", "HSE06 single point with band energies, with its SCF unconverged, 4 runs (11 atoms, 63 k-points, bands at 10 k-points, spin-polarised): 2.6 to 4.9 min each on 16 vCPUs (Intel Xeon), summing to 14 min.", "Together these used 52 vCPU-hours."]}}